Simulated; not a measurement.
{"film": "amorphous In–Zn oxide (In:Zn = 2:1)", "defect": "none", "method": "Plane-wave PAW DFT in VASP 6.6.1, with the potentials In_d, Ga_d_GW, Zn, O and H, at 450 eV, in a periodic amorphous cell of about 72 metal atoms, made self-consistent at the one k-point (¼, ¼, ¼). Each run begins with a rough one in PBEsol, which in a charged cell gives a BRMIX warning, as it starts from neutral atoms. Every run is a single point at a structure that r²SCAN relaxed in our DFT code, in a cell that a learned potential had quenched. The O K edge is the absorption of X-rays by one O's 1s electron, in the dipole approximation, as the mean of three polarisations. The cell is made self-consistent, without spin, with a whole 1s electron or half of one taken from that O and from the cell, in the meta-GGA r²SCAN or LAK. With that density held, the empty levels are found at four special k-points. A line's energy is its level, plus the cost in total energy of the whole hole in the same functional, plus one constant for each method, which puts crystalline ZnO's highest peak at 537.6 eV, the median of seven published spectra, which span 1.1 eV. Lines are Gaussians, 1 eV wide at half height, and there are no vibrations or excitations of a second electron. Everything is for 528 to 548 eV. The edge is where the cross-section first reaches 0.25 Mb, the mean energy is weighted by it, and a peak is a maximum that stands out by 3% of the highest. An initial-state shift is the depth of r²SCAN's 1s level with no hole, less the mean in the perfect cell. The O were drawn at random. In, Ga and Zn count as bonded to O within 2.65, 2.35 and 2.5 Å, and to H within 2.45, 2.2 and 2.25, and H to O within 1.3.", "film's_making": "The film is modelled by 8 cubic, periodic and stoichiometric cells of 168 atoms, with no surface and no hydrogen of their own. A learned potential cooled each from a melt, at 30 K/ps from 1,900 to 700 K, at no pressure. Most compositions were cooled more slowly, but those like this one then tend to crystallise. r²SCAN relaxed the cells to zero pressure, though a cube keeps a shear stress of about 1 GPa, and aged them: it put a vacancy (neutral, and +2) or a proton at each O, or a hydride beside each metal atom, relaxed, undid that and relaxed again, and kept any form that was over 0.04 eV lower with no O–O or metal–metal bond. A wider search can still find lower ones. A sputtered or ALD film isn't made so, and its structure may differ.", "known_errors": "At three sites in r²SCAN with a whole hole, a 3×3×3 mesh in place of the four k-points changed the cross-section by 1% on average, and moved the edge and peaks by at most 0.1 eV, though a faint peak can come or go. No larger cell was tried, and no second code has repeated a spectrum.", "lab_check": "Six measured peaks of crystalline β-Ga₂O₃, In₂O₃ and Mg(OH)₂ were compared with our nearest ones. On the scale that we had fixed beforehand, from the highest peaks of ZnO and MgO, r²SCAN's with a whole hole were 1.0 eV off on average, or 30% of the peaks' spacing, which misses our bar of 15%. That matched different peaks of MgO, so after seeing the spectra we set the scale here on ZnO alone. On it the miss is 0.5 eV (15%) with a whole hole in either functional, which is no fresh test. Half a hole does as well on the oxides, but gives no separate first peak in the hydroxide. The heights weren't checked, and we found no measured spectrum of a film like these or of a defect.", "summary_of": "O K edges", "density_g/cm³": 6.48, "cells": 8, "the edge of an O drawn at random, in eV": {"values": 64, "mean": {"r²SCAN, whole hole": 531.56, "r²SCAN, half a hole": 531.4, "LAK, whole hole": 531.51}, "standard_deviation": {"r²SCAN, whole hole": 0.33, "r²SCAN, half a hole": 0.35, "LAK, whole hole": 0.33}, "least": {"r²SCAN, whole hole": 530.81, "r²SCAN, half a hole": 530.7, "LAK, whole hole": 530.71}, "most": {"r²SCAN, whole hole": 532.76, "r²SCAN, half a hole": 532.73, "LAK, whole hole": 532.61}, "mean_by_the_atom's_neighbours,_or_for_a_hydroxyl's_H_by_its_O's": {"In2Zn (4 values)": {"r²SCAN, whole hole": 531.1, "r²SCAN, half a hole": 530.9, "LAK, whole hole": 531.03}, "In2Zn2 (9 values)": {"r²SCAN, whole hole": 531.64, "r²SCAN, half a hole": 531.48, "LAK, whole hole": 531.59}, "In3 (10 values)": {"r²SCAN, whole hole": 531.32, "r²SCAN, half a hole": 531.18, "LAK, whole hole": 531.28}, "In3Zn (26 values)": {"r²SCAN, whole hole": 531.61, "r²SCAN, half a hole": 531.42, "LAK, whole hole": 531.57}, "In4 (9 values)": {"r²SCAN, whole hole": 531.57, "r²SCAN, half a hole": 531.4, "LAK, whole hole": 531.53}, "InZn3 (4 values)": {"r²SCAN, whole hole": 531.9, "r²SCAN, half a hole": 531.79, "LAK, whole hole": 531.83}}}, "the mean energy of an O drawn at random, in eV": {"values": 64, "mean": {"r²SCAN, whole hole": 538.32, "r²SCAN, half a hole": 538.45, "LAK, whole hole": 538.29}, "standard_deviation": {"r²SCAN, whole hole": 0.22, "r²SCAN, half a hole": 0.26, "LAK, whole hole": 0.21}, "least": {"r²SCAN, whole hole": 537.73, "r²SCAN, half a hole": 537.74, "LAK, whole hole": 537.71}, "most": {"r²SCAN, whole hole": 538.97, "r²SCAN, half a hole": 539.22, "LAK, whole hole": 538.92}, "mean_by_the_atom's_neighbours,_or_for_a_hydroxyl's_H_by_its_O's": {"In2Zn (4 values)": {"r²SCAN, whole hole": 538.47, "r²SCAN, half a hole": 538.54, "LAK, whole hole": 538.43}, "In2Zn2 (9 values)": {"r²SCAN, whole hole": 538.43, "r²SCAN, half a hole": 538.6, "LAK, whole hole": 538.4}, "In3 (10 values)": {"r²SCAN, whole hole": 538.24, "r²SCAN, half a hole": 538.33, "LAK, whole hole": 538.22}, "In3Zn (26 values)": {"r²SCAN, whole hole": 538.24, "r²SCAN, half a hole": 538.39, "LAK, whole hole": 538.23}, "In4 (9 values)": {"r²SCAN, whole hole": 538.26, "r²SCAN, half a hole": 538.34, "LAK, whole hole": 538.26}, "InZn3 (4 values)": {"r²SCAN, whole hole": 538.52, "r²SCAN, half a hole": 538.71, "LAK, whole hole": 538.45}}}, "film's_spectrum,_as_the_mean_of_64_O": {"cross-section_in_Mb_at_every_0.5_eV_from_528_eV": {"r²SCAN, whole hole": "0.00 0.00 0.00 0.00 0.01 0.04 0.12 0.24 0.44 0.69 0.87 0.92 0.85 0.76 0.70 0.69 0.69 0.71 0.72 0.71 0.68 0.65 0.63 0.60 0.57 0.53 0.49 0.46 0.42 0.39 0.35 0.33 0.33 0.33 0.32 0.33 0.33 0.33 0.34 0.35 0.36", "r²SCAN, half a hole": "0.00 0.00 0.00 0.01 0.04 0.09 0.17 0.29 0.47 0.68 0.87 0.95 0.92 0.83 0.78 0.77 0.80 0.84 0.86 0.86 0.83 0.81 0.79 0.76 0.73 0.68 0.63 0.59 0.53 0.47 0.43 0.41 0.40 0.38 0.38 0.38 0.38 0.38 0.38 0.39 0.40", "LAK, whole hole": "0.00 0.00 0.00 0.00 0.02 0.05 0.13 0.26 0.46 0.69 0.85 0.90 0.84 0.75 0.69 0.67 0.67 0.68 0.69 0.68 0.65 0.62 0.60 0.58 0.55 0.51 0.48 0.44 0.41 0.38 0.35 0.33 0.33 0.32 0.32 0.32 0.33 0.33 0.33 0.34 0.35"}, "peaks_in_eV_(and_Mb)": {"r²SCAN, whole hole": "533.4 (0.92), 537.0 (0.72)", "r²SCAN, half a hole": "533.5 (0.95), 537.2 (0.87)", "LAK, whole hole": "533.4 (0.90)"}, "edge_eV": {"r²SCAN, whole hole": 531.52, "r²SCAN, half a hole": 531.34, "LAK, whole hole": 531.47}, "mean_energy_eV": {"r²SCAN, whole hole": 538.32, "r²SCAN, half a hole": 538.45, "LAK, whole hole": 538.29}}}